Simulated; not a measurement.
{"formula": "NaCuAsO4", "space_group": "P2_1/c", "property": "band gap", "method": {"name": "HSE06, without phonons or spin–orbit coupling", "program": "dft", "known_error": "In our tests on nine magnetic oxides of copper, HSE06's gap was always wider than the measured one, by 1.4 eV on average."}, "notes": ["Whether the gap is direct is judged in the zone of the magnetic cell, which is twice as large as the crystal's primitive cell and folds its bands.", "Excitations within a partly filled d shell can absorb light far below this gap.", "The remaining notes are on the crystal's structure and ground state.", "r²SCAN can choose the wrong magnetic order, or give one to a crystal that really has none."], "values": {"band_gap_eV": 3.82, "gap_type": "indirect, but nearly direct", "least_direct_gap_eV": 3.84, "sizes_of_the_largest_moments_within_atomic_spheres_μB": {"Cu": 0.78}}, "structure": {"cell": {"a": 5.985, "b": 10.779, "c": 10.401, "beta": 91.46}, "sites": [["Na", "4e", 0.1266, 0.1508, 0.3819], ["Na", "4e", 0.3694, 0.6303, 0.1195], ["Cu", "4e", 0.1546, 0.6189, 0.5122], ["Cu", "4e", 0.3713, 0.1008, 0.7804], ["As", "4e", 0.1266, 0.6206, 0.8235], ["As", "4e", 0.3749, 0.1359, 0.0924], ["O", "4e", 0.105, 0.0303, 0.6677], ["O", "4e", 0.1184, 0.7147, 0.9543], ["O", "4e", 0.1312, 0.7024, 0.685], ["O", "4e", 0.147, 0.0425, 0.0893], ["O", "4e", 0.3459, 0.2331, 0.2161], ["O", "4e", 0.3613, 0.5333, 0.8418], ["O", "4e", 0.3814, 0.5545, 0.3768], ["O", "4e", 0.4015, 0.2047, 0.9487]], "relaxed_in": "r²SCAN", "starting_structure": "a measured one from the Crystallography Open Database"}, "ground_state": {"method": "r²SCAN", "program": "dft", "energy_above_hull_meV_per_atom": 0, "band_gap_eV": 1.31, "magnetic_order": "antiferromagnetic"}, "run_times": {"this_property": ["HSE06 single point with band energies (112 atoms, 4 k-points, bands at 3 k-points, spin-polarised): 4.3 min on 32 vCPUs (Intel Xeon)."]}}